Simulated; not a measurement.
{"formula": "BaLuCo4O7", "space_group": "Cc", "property": "Bader charges", "method": {"name": "r²SCAN+U (U = 2.3 eV on Co), with Bader's analysis of the density", "program": "our DFT code", "known_error": "In our tests on over 100 crystals, our DFT code's and VASP's mean charges of an element differed by 0.01 e in the median, and by about 0.3 e at most, in perchlorates, where our DFT code's match a calculation with all the electrons."}, "notes": ["Sites are numbered by element in the order of the structure's list, and are given only where an element's atoms differ by 0.05 e or more.", "A Bader charge is not an oxidation state: in a salt it's usually smaller, and in an alloy it also counts how the atoms share the space.", "Our own script averages the atoms' charges, and gives any maximum of the density on a bond between two like atoms of a non-metal or metalloid to those atoms.", "The remaining notes are on the crystal's structure and ground state.", "In our tests on oxides, the gap in r²SCAN with a U missed measured ones by 0.5 eV on average, and was about as often too wide as too narrow.", "r²SCAN+U can choose the wrong magnetic order, or give one to a crystal that really has none.", "With a U, an order of the d orbitals can distort a crystal far more than it really does."], "values": {"mean_charges_e": {"Ba": 1.6, "Lu": 2.22, "Co": 1.36, "O": -1.32}, "charges_of_unlike_sites_e": {"Co1": 1.3, "Co2": 1.56, "Co3": 1.29, "Co4": 1.29, "O1": -1.27, "O2": -1.29, "O3": -1.35, "O4": -1.31, "O5": -1.31, "O6": -1.36, "O7": -1.36}, "mean_basin_volumes_Å3": {"Ba": 24.2, "Lu": 11.8, "Co": 10.5, "O": 13.7}}, "structure": {"cell": {"a": 6.271, "b": 10.834, "c": 10.236, "beta": 90.03}, "sites": [["Ba", "4a", 0, 0.1665, 0], ["Lu", "4a", 0.0094, 0.1685, 0.3771], ["Co", "4a", 0.0069, 0.4961, 0.4386], ["Co", "4a", 0.2592, 0.0925, 0.6861], ["Co", "4a", 0.2742, 0.4218, 0.1847], ["Co", "4a", 0.4911, 0.172, 0.1853], ["O", "4a", 0.0036, 0.4975, 0.2441], ["O", "4a", 0.0386, 0.0037, 0.2446], ["O", "4a", 0.2693, 0.2639, 0.2728], ["O", "4a", 0.2758, 0.1037, 0.5032], ["O", "4a", 0.276, 0.259, 0.7315], ["O", "4a", 0.2849, 0.4435, 0.9954], ["O", "4a", 0.4365, 0.1701, 0.998]], "relaxed_in": "r²SCAN+U (U = 2.3 eV on Co)", "starting_structure": "a calculated one from the Materials Project"}, "ground_state": {"method": "r²SCAN+U", "program": "our DFT code", "energy_above_hull_meV_per_atom": 0, "magnetic_order": "antiferromagnetic"}, "notes_on_the_results": {"notes": ["The remaining notes are on the crystal's structure and ground state.", "The crystal's relaxation began in space group P6_3mc with 26 atoms in the primitive cell, and didn't keep that symmetry."]}, "run_times": {"this_property": ["Our DFT code, r²SCAN+U single point with Bader charges (52 atoms, 54 k-points, spin-polarised): 7.2 min on 16 vCPUs (Intel Xeon)."]}}